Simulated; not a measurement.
{"formula": "SrAgF5", "space_group": "C2/c", "property": "electric field gradients and quadrupole couplings", "method": {"name": "r²SCAN", "program": "dft", "known_error": "In our tests on 74 crystals, none a known magnet or with a U, 83 quadrupole couplings lay typically 10% from the measured ones, but small ones can be far off, and in four salts with nearly degenerate d orbitals Fe's Mössbauer splittings were mostly 1.6 to 3 times too large."}, "notes": ["The gradients are for atoms at rest. Vzz is the tensor's principal value of largest size. A coupling is the size of eQVzz/h, for the isotope's tabulated quadrupole moment Q (Stone, IAEA, INDC(NDS)-0833, 2021). A site's number counts its element's sites in the structure's order.", "The gradients are those of the magnetic state, whose order, uneven filling of the orbitals or slight distortion can give a site a gradient or an asymmetry that the structure's symmetry forbids. Where it makes a site's atoms differ, the largest is given. An NQR line leaves out the hyperfine field of that order, which would split it.", "The remaining notes are on the crystal's structure and ground state.", "r²SCAN can choose the wrong magnetic order, or give one to a crystal that really has none."], "caution": "The crystal's structure or ground state is in some doubt; see the notes after the results.", "values": {"sites": {"Ag": {"Vzz_1e21_V_per_m2": 8.41, "asymmetry": 0.7}, "Sr": {"Vzz_1e21_V_per_m2": 4.66, "asymmetry": 0.15, "Vzz_axis": "along b", "isotope": "87Sr", "quadrupole_coupling_size_MHz": 34.4, "highest_NQR_line_MHz": 5.71}, "F1": {"Vzz_1e21_V_per_m2": 21.8, "asymmetry": 0.23}, "F2": {"Vzz_1e21_V_per_m2": 12.9, "asymmetry": 0.27}, "F3": {"Vzz_1e21_V_per_m2": 16.3, "asymmetry": 0.02}}}, "structure": {"cell": {"a": 9.648, "b": 6.857, "c": 8.151, "beta": 115.01}, "sites": [["Ag", "4a", 0, 0, 0], ["Sr", "4e", 0, 0.4555, 0.25], ["F", "4e", 0, 0.0664, 0.25], ["F", "8f", 0.0107, 0.3012, 0.9775], ["F", "8f", 0.2305, 0.0226, 0.6176]], "relaxed_in": "r²SCAN", "starting_structure": "a calculated one from the Alexandria database"}, "ground_state": {"method": "r²SCAN", "program": "dft", "energy_above_hull_meV_per_atom": 72, "magnetic_order": "antiferromagnetic"}, "notes_on_the_results": {"notes": ["The remaining notes are on the crystal's structure and ground state.", "Against the structure on which the magnetic orders were first compared, the lowest one's relaxation strains the crystal by up to 1.3% and shifts atoms by up to 0.04 Å.", "Without a U, the gap in r²SCAN of a compound with moments on an open d shell can be several times too narrow."]}, "run_times": {"this_property": ["r²SCAN single point with electric field gradients (28 atoms, 96 k-points, spin-polarised): 71 s on 16 vCPUs (AMD EPYC)."]}}